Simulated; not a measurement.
{"formula": "Ba7H12Br2", "space_group": "P-6", "property": "Bader charges", "method": {"name": "r²SCAN, with Bader's analysis of the density", "program": "our DFT code", "known_error": "In our tests on over 100 crystals, our DFT code's and VASP's mean charges of an element differed by 0.01 e in the median, and by about 0.3 e at most, in perchlorates, where our DFT code's match a calculation with all the electrons."}, "notes": ["A Bader charge is not an oxidation state: in a salt it's usually smaller, and in an alloy it also counts how the atoms share the space.", "Our own script averages the atoms' charges, and gives any maximum of the density on a bond between two like atoms of a non-metal or metalloid to those atoms.", "The remaining notes are on the crystal's structure and ground state.", "The gap in r²SCAN is typically 20 to 30% too narrow, by our tests."], "values": {"mean_charges_e": {"Ba": 1.45, "H": -0.71, "Br": -0.8}, "mean_basin_volumes_Å3": {"Ba": 27.4, "H": 13.6, "Br": 36.5}}, "structure": {"cell": {"a": 10.719, "c": 4.301}, "sites": [["Ba", "1a", 0, 0, 0], ["Ba", "3j", 0.4082, 0.1022, 0], ["Ba", "3k", 0.1117, 0.7161, 0.5], ["H", "3j", 0.1234, 0.2756, 0], ["H", "3j", 0.425, 0.363, 0], ["H", "3k", 0.0514, 0.4399, 0.5], ["H", "3k", 0.2138, 0.1047, 0.5], ["Br", "1c", "1/3", "2/3", 0], ["Br", "1f", "2/3", "1/3", 0.5]], "relaxed_in": "r²SCAN", "starting_structure": "a calculated one from the Alexandria database"}, "ground_state": {"method": "r²SCAN", "program": "our DFT code", "energy_above_hull_meV_per_atom": 0, "magnetic_order": "none"}, "run_times": {"this_property": ["Our DFT code, r²SCAN single point with Bader charges (21 atoms, 144 k-points): 6 s on 16 vCPUs (AMD EPYC)."]}}